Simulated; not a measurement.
{"material": "amorphous Co₆₈B₂₆Ta₆", "nominal_atomic_percent": {"B": 26.0, "Co": 68.0, "Ta": 6.0}, "how_its_cells_were_made": "The learned potential PET-OMat-S 1.0 cooled 4 melts of about 100 atoms (starting temperature 2500 to 2700 K) at 70 to 75 K/ps, with its pressure corrected to DFT's, to 45% of their starting temperature, and then to 300 K in a few ps. VASP, in r²SCAN at one k-point, with collinear spin from a ferromagnetic start, then relaxed each glass's atoms and volume at 0 K. So fast a quench leaves more disorder than a real glass has, and the composition may really crystallise or unmix.", "cell": "Number 2 of 4. One cell's values scatter about the glass's.", "atoms_in_the_cell": {"B": 26, "Co": 68, "Ta": 6}, "structure": {"method": "A learned potential's quench, relaxed in r²SCAN by VASP.", "cubic_cell_side_angstrom": 9.907, "positions_angstrom": {"B": [[5.88, 5.92, 4.3], [1.77, 5.58, 3.88], [4.15, 4.15, 5.53], [8.06, 4.81, 9.38], [2.64, 9.45, 4.32], [1.5, 2.4, 1.27], [9.4, 9.86, 8.16], [6.67, 7.51, 3.77], [8.6, 1.38, 0.97], [2.36, 9.25, 1.12], [9.36, 8.21, 1.87], [6.74, 8.95, 9.4], [0.59, 2.86, 5.2], [4.1, 4.65, 2.22], [0.9, 9.61, 9.41], [0.98, 5.64, 0.66], [6.33, 6.71, 7.51], [9.01, 7.46, 6.07], [8.29, 0.37, 4.6], [1.4, 5.32, 7.18], [6.84, 1.0, 3.81], [3.93, 0.24, 1.11], [7.95, 4.0, 3.18], [8.8, 5.89, 5.19], [3.34, 0.87, 7.9], [6.16, 2.3, 8.49]], "Co": [[7.3, 2.38, 2.27], [0.98, 7.88, 0.57], [7.38, 7.85, 1.68], [4.52, 6.61, 8.73], [5.65, 2.99, 0.69], [1.13, 2.6, 3.3], [5.21, 5.7, 6.25], [9.57, 1.74, 6.59], [8.17, 5.76, 7.54], [0.09, 4.74, 8.79], [5.08, 8.36, 0.62], [2.59, 0.94, 2.66], [3.58, 2.99, 3.74], [3.54, 2.74, 1.36], [7.01, 4.86, 1.2], [3.72, 2.38, 6.21], [5.82, 4.22, 3.11], [8.06, 3.3, 7.61], [2.43, 1.1, 9.78], [8.96, 6.44, 0.37], [0.76, 6.38, 5.5], [2.05, 4.51, 2.22], [4.13, 4.84, 0.24], [2.18, 6.11, 9.0], [6.08, 4.65, 8.67], [9.84, 4.55, 3.98], [7.14, 6.87, 5.6], [6.7, 0.51, 0.86], [9.07, 9.47, 6.24], [7.87, 5.96, 3.25], [4.11, 2.72, 8.75], [9.7, 4.29, 6.36], [7.34, 1.77, 5.99], [6.05, 9.18, 3.02], [7.77, 8.14, 7.75], [0.31, 0.5, 4.05], [4.92, 0.59, 9.33], [3.45, 9.41, 6.39], [6.75, 6.82, 9.56], [3.84, 5.43, 4.02], [0.4, 6.45, 2.58], [5.29, 1.06, 7.05], [9.85, 1.72, 9.2], [0.53, 0.65, 1.43], [7.37, 4.38, 5.21], [5.31, 8.62, 7.9], [1.39, 0.25, 7.54], [8.76, 9.19, 0.06], [5.73, 2.51, 4.58], [3.52, 4.6, 7.59], [2.09, 4.25, 5.4], [4.78, 7.7, 4.65], [5.76, 3.43, 6.78], [8.79, 8.13, 4.06], [1.21, 8.73, 2.85], [4.42, 0.53, 4.54], [2.0, 1.29, 5.29], [5.42, 6.57, 2.33], [1.18, 8.69, 5.55], [5.07, 1.38, 2.43], [2.97, 8.65, 8.93], [8.68, 2.39, 4.18], [2.51, 7.39, 4.13], [3.82, 8.82, 2.69], [7.46, 0.65, 8.24], [7.72, 2.78, 9.75], [2.0, 3.75, 9.77], [8.35, 0.16, 2.55]], "Ta": [[2.96, 6.81, 1.53], [0.41, 7.59, 8.04], [9.49, 3.85, 1.4], [1.63, 2.84, 7.54], [6.51, 9.27, 5.67], [3.1, 6.96, 6.62]]}}, "density": {"method": "The volume that VASP's r²SCAN gave after the learned potential's quench.", "known_error": "Against 31 measured amorphous metals it was 3% high on average, and its root-mean-square error in a change was 9%.", "g_per_cm3": 9.18}}